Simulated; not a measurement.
{"formula": "Zr4RuIr3", "space_group": "I4/mmm", "property": "Bader charges", "method": {"name": "r²SCAN, with Bader's analysis of the density", "program": "our DFT code", "known_error": "In our tests on over 100 crystals, our DFT code's and VASP's mean charges of an element differed by 0.01 e in the median, and by about 0.3 e at most, in perchlorates, where our DFT code's match a calculation with all the electrons."}, "notes": ["Sites are numbered by element in the order of the structure's list, and are given only where an element's atoms differ by 0.05 e or more.", "A Bader charge is not an oxidation state: in a salt it's usually smaller, and in an alloy it also counts how the atoms share the space.", "Our own script averages the atoms' charges, and gives any maximum of the density on a bond between two like atoms of a non-metal or metalloid to those atoms.", "Electrons between the atoms, as in an electride, count as an atom's unless the density has a maximum there.", "The values leave out spin–orbit coupling."], "structure": {"cell": {"a": 4.551, "c": 13.764}, "sites": [["Zr", "8g", 0, 0.5, 0.1244], ["Ru", "2a", 0, 0, 0], ["Ir", "2b", 0, 0, 0.5], ["Ir", "4e", 0, 0, 0.2353]], "relaxed_in": "r²SCAN", "starting_structure": "a calculated one from the Alexandria database"}, "values": {"mean_charges_e": {"Zr": 1.69, "Ru": -1.16, "Ir": -1.87}, "charges_of_unlike_sites_e": {"Ir1": -2.03, "Ir2": -1.78}, "mean_basin_volumes_Å3": {"Zr": 12.7, "Ru": 20.2, "Ir": 23.8}}, "ground_state": {"method": "r²SCAN", "program": "our DFT code", "energy_above_hull_meV_per_atom": 82, "magnetic_order": "none"}, "run_times": {"this_property": ["Our DFT code, r²SCAN single point with Bader charges (8 atoms, 800 k-points): 38 s on 4 vCPUs (Intel Xeon)."]}}